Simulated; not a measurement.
{"formula": "Na2BiScO4", "space_group": "P2/m", "property": "band gap", "method": {"name": "HSE06, without phonons or spin–orbit coupling, but for the values that name the coupling", "program": "dft", "known_error": "In our tests on 56 compounds of Tl, Pb or Bi, HSE06 without spin–orbit coupling missed the measured gap by 0.5 eV on average, and was usually too wide."}, "notes": ["The change that spin–orbit coupling makes to the gap is from HSE06 made self-consistent with it.", "In our tests on 16 gaps under 4 eV, HSE06 with the coupling was 0.2 eV narrower than measured on average, and it can be 1 eV narrower in an ionic crystal.", "Coordinates of k are in the reciprocal axes of the conventional cell."], "values": {"band_gap_eV": 3.17, "gap_type": "indirect", "valence_top_at": "zone-boundary point k = (0, 0.5, 0)", "conduction_bottom_at": "zone-boundary point k = (0, 0, 0.5)", "least_direct_gap_eV": 3.43, "least_direct_gap_at": "zone-boundary point k = (0.5, 0, −0.5)", "band_gap_with_spin_orbit_eV": 2.84, "least_direct_gap_with_spin_orbit_eV": 3.12}, "structure": {"cell": {"a": 5.861, "b": 3.317, "c": 5.823, "beta": 109.51}, "sites": [["Na", "1a", 0, 0, 0], ["Na", "1e", 0.5, 0.5, 0], ["Bi", "1f", 0, 0.5, 0.5], ["Sc", "1g", 0.5, 0, 0.5], ["O", "2m", 0.2716, 0, 0.7214], ["O", "2n", 0.2839, 0.5, 0.2908]], "relaxed_in": "r²SCAN", "starting_structure": "a calculated one from the Alexandria database"}, "ground_state": {"method": "r²SCAN", "program": "dft", "energy_above_hull_meV_per_atom": 95, "band_gap_eV": 2.58, "band_gap_with_spin_orbit_eV": 2.26, "magnetic_order": "none"}, "run_times": {"this_property": ["HSE06 single point with band energies, 2 runs (8 atoms, bands at 3 k-points): 9 s (45 k-points) and 12 s (80 k-points) on 16 vCPUs (Intel Xeon).", "HSE06+SOC single point with band energies (8 atoms, 45 k-points, bands at 3 k-points): 92 s on 16 vCPUs (Intel Xeon).", "Together these used 30 vCPU-minutes."]}}